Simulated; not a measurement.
{"formula": "TiNi", "space_group": "I4/mmm", "property": "Bader charges", "method": {"name": "r²SCAN, with Bader's analysis of the density", "program": "our DFT code", "known_error": "In our tests on over 100 crystals, our DFT code's and VASP's mean charges of an element differed by 0.01 e in the median, and by about 0.3 e at most, in perchlorates, where our DFT code's match a calculation with all the electrons."}, "notes": ["Sites are numbered by element in the order of the structure's list, and are given only where an element's atoms differ by 0.05 e or more.", "A Bader charge is not an oxidation state: in a salt it's usually smaller, and in an alloy it also counts how the atoms share the space.", "Our own script averages the atoms' charges, and gives any maximum of the density on a bond between two like atoms of a non-metal or metalloid to those atoms.", "Electrons between the atoms, as in an electride, count as an atom's unless the density has a maximum there.", "The remaining notes are on the crystal's structure and ground state.", "r²SCAN can give a metal moments that are too large, or that the real one lacks, and can choose the wrong order."], "caution": "The crystal's structure or ground state is in some doubt; see the notes after the results.", "structure": {"cell": {"a": 6.094, "c": 11.546}, "sites": [["Ti", "2a", 0, 0, 0], ["Ti", "2b", 0, 0, 0.5], ["Ti", "4c", 0, 0.5, 0], ["Ti", "4d", 0, 0.5, 0.25], ["Ti", "4e", 0, 0, 0.229], ["Ni", "16m", 0.2231, 0.2231, 0.3695]], "relaxed_in": "r²SCAN", "starting_structure": "a calculated one from the Materials Project"}, "values": {"mean_charges_e": {"Ti": 1.29, "Ni": -1.29}, "charges_of_unlike_sites_e": {"Ti1": 1.07, "Ti2": 1.34, "Ti3": 1.31, "Ti4": 1.35, "Ti5": 1.3}, "mean_basin_volumes_Å3": {"Ti": 10.3, "Ni": 16.5}}, "ground_state": {"method": "r²SCAN", "program": "our DFT code", "energy_above_hull_meV_per_atom": 47, "magnetic_order": "antiferromagnetic"}, "notes_on_the_results": {"notes": ["The remaining notes are on the crystal's structure and ground state.", "The crystal lies 47 meV per atom above another structure of this formula, one from the Materials Project in space group P2_1/m."]}, "run_times": {"this_property": ["Our DFT code, r²SCAN single point with Bader charges (32 atoms, 216 k-points, spin-polarised): 2.2 min on 16 vCPUs (AMD EPYC)."]}}